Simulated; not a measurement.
{"film": "amorphous In–Ga oxide (In:Ga = 3:1)", "defect": "one added H", "series": "Added H atoms in amorphous In–Ga oxide (In:Ga = 3:1), from site to site", "method": "Plane-wave PAW DFT in our DFT code, at the one k-point (¼, ¼, ¼) and at the film's own fixed lattice. r²SCAN found the structures, with the middle of a smooth cutoff at 330 eV in the searches and then at 540 eV. HSE06, DD-PBE0 and HISS are single points at those structures, at 510 eV. DD-PBE0 has 1/ε∞ = 0.255 of exact exchange, by the film's calculated ε∞, and HISS is a double range-separated hybrid. An even number of electrons was relaxed without spin, and then tested for a lower magnetic state in r²SCAN, but in the hybrids only at saddles with a narrow gap. \"HSE06, relaxed\" is no single point, but has each structure converged again in HSE06. At each charge DFT relaxed starting structures about the site, and for a full shell that stayed there a learned potential proposed more. The lowest form at the site was taken, which needn't be the lowest in the cell. Where hops were searched, it then settled, step by step, into any lower minimum that it reaches with its electrons kept, either over less than 0.2 eV or, if that minimum is no hop away, by a way no higher than its lowest hop. Values are for the settled form unless they say otherwise. H was searched throughout one sphere, of radius 3.5 Å about an O, so its forms lie at different places. At +1 it's a hydroxyl. At −1 it was searched as H⁻ on metal, and separately as a hydroxyl beside two electrons that metals trap within 4.2 Å of the H, and a level takes the lower of those in each method unless it says otherwise. That second search mostly began by drawing two metals together as the O between them made way. It had no learned potential, hops or settling, so how fast its form arises is unknown, and charge 0 wasn't started from it. A formation energy has the Fermi level at the conduction edge, counts O from ½O₂ and H from ½H₂ at rest, and has Kumagai and Oba's correction for a charge's images. A level (q/q′) is the Fermi level at which those charges tie. Levels are counted from the same method's conduction edge in the perfect cell, with its atoms at rest, so a negative one is in the gap and a positive one in the band. That edge is at Γ, from a 2×2×2 mesh. Electrons that spread over more than a quarter of the atoms are the band's, and give no value. Atoms' shares and charges, lengths and harmonic wavenumbers are r²SCAN's. A free energy adds the ideal gas and three modes for each atom that comes or goes, and no other change in the film's vibrations or edges. To see whether the glass itself had relaxed, each full shell's form was undone, with any missing O put back in the best of up to 25 holes. A form one hop away wasn't, and may include such a gain. It's the end of one of the lowest few hops, and others may end lower. In, Ga and Zn count as bonded to O within 2.65, 2.35 and 2.5 Å, and to H within 2.45, 2.2 and 2.25. A bond to O is broken or made if it passes that by 0.15 Å on both sides. Coordinates are in Å from the O, the vacant site, the H or the middle of two H.", "film's_making": "The film is modelled by 8 cubic, periodic and stoichiometric cells of 180 atoms, with no surface and no hydrogen of their own. A learned potential cooled each from a melt, at 10 K/ps from 1,900 to 700 K, at no pressure. r²SCAN relaxed the cells to zero pressure, though a cube keeps a shear stress of about 1 GPa, and aged them: it put a vacancy (neutral, and +2) or a proton at each O, or a hydride beside each metal atom, relaxed, undid that and relaxed again, and kept any form that was over 0.04 eV lower with no O–O or metal–metal bond. A wider search can still find lower ones. A sputtered or ALD film isn't made so, and its structure may differ.", "known_errors": "At 34 sites r²SCAN's search was repeated with twice the effort and another seed. Of their 60 forms, 49 kept their energy within 0.05 eV. Seven came out lower, by up to 0.4 eV (about 30% of r²SCAN's gap), and four higher, by up to 0.75. Forms in five compositions were relaxed again in cells eight times as large, in r²SCAN at the lower cutoff and with no new search. Some bare vacancies then gave their electrons to the band, and fell by 0.4 to 1.5 eV (30% of r²SCAN's gap or more), so the small cell can hold forms that a film wouldn't. They were all three neutral ones whose filled level lay within 0.3 eV of the conduction edge, three of 13 from there to 0.7, and seven of nine at +1 within 0.6, but none of 13 deeper forms. With electrons kept at the defect, 39 levels moved by 0.05 eV (root mean square; 4% of that gap), and 81 formation energies by 0.06, but 20 others, in which more than five atoms move over 0.5 Å, by 0.18 (15%). At the same structures, 16 r²SCAN levels differed in VASP by 0.04 eV, and 40 formation energies by 0.07 (root mean squares; 3 and 5% of the gap). From each method's conduction edge, 29 levels lay on average 0.57 eV higher in r²SCAN than in the RPA with G₀W₀'s edge, and 0.40 higher in HSE06 (19 and 14% of G₀W₀'s gap). DD-PBE0's and HISS's differed from the RPA's by 2 and 5% of it (root mean squares), though their gaps are 17% wider. Those tests were made before the hydroxyl was searched at −1. With about twice the starts its energy stayed within 0.05 eV at 17 of 24 sites, fell at six, by up to 0.3 eV (about 25% of r²SCAN's gap), and rose at one, by 0.4. A site then also starts from the whole cell's other minima, which lowered about one in eight, by a median of 0.3 eV and up to 1.2. Others may be missed by as much. In cells eight times as large, 20 forms with two electrons trapped beside one H were relaxed again too. Five of the nine whose filled level lay over r²SCAN's conduction edge or within 0.3 eV of it gave them to the band, but none of 11 deeper ones. With their electrons kept, their levels moved by 0.05 eV (root mean square; 3% of r²SCAN's gap). With the hydroxyl, 13 r²SCAN levels differed in VASP by 0.02 eV (2% of the gap), and 11 lay on average 0.57 eV over the RPA's, HSE06's 0.36 over, DD-PBE0's 0.04 under and HISS's 0.06 over (19, 12, 1 and 2% of G₀W₀'s gap). The correction for images puts its whole charge at the H, which by a model of two point charges lowers its level by about 0.02 eV.", "lab_check": "We found no measured thermodynamic level or formation energy of this defect in an amorphous film, so those and their trends with composition are unchecked. r²SCAN and HSE06 make H a shallow donor in crystalline ZnO, In₂O₃ and β-Ga₂O₃, as H or muonium is observed to be, while DD-PBE0 and HISS put its (+1/−1) level 0.3 eV under β-Ga₂O₃'s conduction edge. In dense amorphous InGaZnO₄ each method makes the lowest H⁺ stabler than the lowest H⁻ up to the conduction edge, in all eight cells, and in HSE06 no neutral atom was stable at any of 58 sites, as measured carriers and muons imply. A hydroxyl beside two trapped electrons, which was searched after that check, is stabler than the cell's lowest H⁺ at the edge in one of them in DD-PBE0 and HISS, and in none in r²SCAN or HSE06. With no bar set, H⁻'s filled level there (at the 50 or so sites where it stood out from the valence band) was on average 27% shallower in HSE06 than a measured state that grows with H but may be OH's, and 3 to 6% deeper in HISS and DD-PBE0. Five of hydrogen's harmonic wavenumbers in crystalline ZnO and In₂O₃ were 5.3% from measured ones in r²SCAN (root mean square, with the stretches' anharmonicity taken out), which just misses our bar of 5%. HSE06's gap of amorphous InGaZnO₄ is 21% under measured ones, and DD-PBE0's and HISS's are 8 to 9% over.", "cell": {"atoms": "In54 Ga18 O108", "side_Å": 13.28, "film's_density_g/cm³": 6.51}, "site": "cell 6, site 129, an O that was chosen at random, apart from its cell's others", "cell's_gap_eV": {"r²SCAN": 1.39, "HSE06": 2.37, "DD-PBE0": 3.1, "HISS": 3.29, "HSE06, relaxed": 2.41}, "calculated_static_permittivity_in_the_correction": 15.0, "charges": [{"charge": "+1", "starting_structures": "58, of which 12 went to another place or bonding", "hydrogen_is": "a hydroxyl", "hydrogen": [{"nearest_O_Å": 0.977, "next_O_Å": 1.97, "between_those_O_Å": 2.94, "nearest_O's_metals": "In at 2.24 Å (6 O), In at 2.40 Å (6 O), In at 2.47 Å (6 O)", "Bader_charge_e": 0.56}], "from_the_chosen_site_Å": 2.43, "film's_change": {"furthest_move": "O by 0.76 Å", "move_over_0.5_Å": "2 O", "bonds_broken": "1 In–O"}, "atoms_within_3.5_Å_xyz": "H 0.00 0.00 0.00; O 0.40 -0.81 0.38; O -0.66 1.74 -0.65; In -0.49 0.44 2.32; O -2.21 0.03 1.08; O 1.30 1.42 1.63; In 1.17 1.64 -1.57; In -0.46 -2.35 -1.01; In 2.62 -0.17 1.02; In -2.55 0.79 -1.21; O -1.94 -1.19 -2.10; O 2.84 0.42 -1.18; O 0.08 0.53 -3.17; O 1.29 -2.08 -2.15", "H's_wavenumbers_cm⁻¹": [3492, 1024, 838], "formation_energy_eV": {"r²SCAN": -0.89, "HSE06": -0.78, "DD-PBE0": -0.46, "HISS": -0.45, "HSE06, relaxed": -0.74}, "of_which_the_images'_correction_in_r²SCAN_eV": 0.1, "to_add_for_a_free_energy_eV": {"for its H, against 0.05 bar of H₂": {"100 °C": 0.45}}}, {"charge": "0", "searched_without": "any start from the hydroxyl beside trapped electrons, which with one electron may be a form too, and the lowest", "starting_structures": "2, of which 2 gave electrons to the conduction band", "no_form": "r²SCAN found none here, and the hybrids weren't tried."}, {"charge": "−1", "searched_as": "H⁻ on metal", "starting_structures": "45, of which 18 gave electrons to the conduction band and 5 went to another place or bonding", "hydrogen_is": "H on metal", "hydrogen": [{"nearest_O_Å": 2.281, "its_metals": "In at 1.73 Å (4 O), In at 2.01 Å (5 O)", "Bader_charge_e": -0.38}], "from_the_chosen_site_Å": 4.14, "film's_change": {"furthest_move": "O by 0.35 Å"}, "atoms_within_3.5_Å_xyz": "H 0.00 0.00 0.00; In 0.46 -1.29 1.06; In 0.55 1.74 -0.86; O 0.16 0.16 -2.27; O -1.31 2.03 0.46; O 1.89 1.60 0.74; O -2.48 -0.60 -0.60; O -0.64 -0.27 2.60; O 2.27 -1.41 -0.41; In -0.46 1.84 2.34; O -0.72 -2.91 0.55; In -1.90 -0.67 -2.62; In 1.49 -1.58 -2.60; In -3.17 1.32 -0.39", "H's_wavenumbers_cm⁻¹": [1849, 722, 666], "highest_filled_Kohn–Sham_level_with_over_8%_on_H,_where_near_or_over_the_valence_edge_eV": {"r²SCAN": -0.84, "HSE06": -1.63, "DD-PBE0": -2.36, "HISS": -2.42, "HSE06, relaxed": -1.67}, "formation_energy_eV": {"r²SCAN": 1.57, "HSE06": 1.42, "DD-PBE0": 1.09, "HISS": 0.98, "HSE06, relaxed": 1.39}, "of_which_the_images'_correction_in_r²SCAN_eV": 0.08, "to_add_for_a_free_energy_eV": {"for its H, against 0.05 bar of H₂": {"100 °C": 0.32, "250 °C": 0.43}}}, {"charge": "−1", "searched_as": "a hydroxyl beside two trapped electrons", "starting_structures": "97, of which 65 gave electrons to the conduction band, 8 went to another place or bonding and 1 trapped their charge elsewhere in the film", "hydrogen_is": "a hydroxyl", "hydrogen": [{"nearest_O_Å": 1.027, "next_O_Å": 1.47, "between_those_O_Å": 2.5, "nearest_O's_metals": "In at 2.23 Å (6 O), In at 2.24 Å (5 O), In at 2.35 Å (6 O)", "Bader_charge_e": 0.61}], "trapped_electrons": {"of_the_highest_filled_level": "In with 3 O has 25% (and gains 0.73 e), In with 5 O has 13% (and gains 0.34 e)", "closest_of_those_metals": "In–In at 3.06 Å, against 3.72 in the perfect film"}, "from_the_chosen_site_Å": 2.57, "film's_change": {"furthest_move": "O by 1.88 Å", "move_over_0.5_Å": "2 O", "bonds_broken": "4 In–O", "bonds_made": "3 In–O"}, "atoms_within_3.5_Å_xyz": "H 0.00 0.00 0.00; O 0.48 -0.42 0.81; O -0.69 0.63 -1.13; In -0.57 1.25 1.88; In -0.78 -1.57 -1.59; O 1.15 2.17 0.99; In 2.53 0.46 0.65; O -2.38 0.63 1.03; In 0.73 2.27 -1.69; In -0.21 -2.59 1.35; O -1.90 -2.31 0.06; O 1.05 -1.38 -2.62; O 2.55 1.11 -1.52; O 0.55 -3.14 -0.50; O -0.73 -1.34 2.96; In -2.66 1.24 -1.68; O 3.07 -1.60 0.41", "H's_wavenumbers_cm⁻¹": [2466, 1329, 1088], "trapped_electrons'_Kohn–Sham_level_eV": {"r²SCAN": -0.48, "HSE06": -1.02, "DD-PBE0": -1.7, "HISS": -1.54, "HSE06, relaxed": -1.06}, "formation_energy_eV": {"r²SCAN": 1.49, "HSE06": 1.29, "DD-PBE0": 0.97, "HISS": 1.04, "HSE06, relaxed": 1.24}, "of_which_the_images'_correction_in_r²SCAN_eV": 0.07, "to_add_for_a_free_energy_eV": {"for its H, against 0.05 bar of H₂": {"100 °C": 0.42}}, "relaxed_at_+1,_in_r²SCAN_at_the_lower_cutoff": {"over_the_form_given_at_+1_eV": 0.0, "film's_furthest_atom_from_its_first_place_Å": 0.76}}], "level_(+1/−1)_from_the_conduction_edge_eV": {"r²SCAN": 1.19, "HSE06": 1.03, "DD-PBE0": 0.72, "HISS": 0.72, "HSE06, relaxed": 0.99}, "that_level_with_each_form_at_−1_eV": {"searched as H⁻ on metal": {"r²SCAN": 1.23, "HSE06": 1.1, "DD-PBE0": 0.78, "HISS": 0.72, "HSE06, relaxed": 1.07}, "searched as a hydroxyl beside two trapped electrons": {"r²SCAN": 1.19, "HSE06": 1.03, "DD-PBE0": 0.72, "HISS": 0.74, "HSE06, relaxed": 0.99}}, "stable_charge_at_the_conduction_edge,_before_any_hop": {"r²SCAN": "+1", "HSE06": "+1", "DD-PBE0": "+1", "HISS": "+1", "HSE06, relaxed": "+1"}, "those_methods_agree_on_it": true, "notes": ["In the first form at −1, it settled outside the places or the bonding that were searched, and the values are for where it went."], "note_on_the_runs": "A run of rough relaxations has up to four, with the time of all and the steps of the longest.", "run_times": ["rough r²SCAN relaxations of a search, in our DFT code, 33 runs (180 to 181 atoms): 69 to 724 s each on 8 vCPUs (AMD EPYC, Intel Xeon).", "relaxations with a learned potential, and not DFT, 2 runs (181 atoms): 7 to 10 s each on one shared H100.", "r²SCAN relaxation and single point, in our DFT code, 4 runs (180 to 181 atoms): 219 to 350 s each on 8 vCPUs (AMD EPYC).", "single points in HSE06, DD-PBE0, HISS, with the search for lower states, in our DFT code, 3 runs (180 to 181 atoms): 37 to 40 s each on one H200.", "HSE06 relaxation and single point, in our DFT code, 3 runs (180 to 181 atoms): 20 to 22 s each on one H200.", "r²SCAN force constants by finite differences, in our DFT code, 3 runs (181 atoms): 326 to 659 s each on 8 vCPUs (AMD EPYC).", "the molecule H₂ in each method, in our DFT code (2 atoms): 44 s on one H200.", "rough r²SCAN relaxations of a search, in our DFT code, 27 runs (180 to 181 atoms): 204 to 3,179 s each on 4 vCPUs (AMD EPYC, Intel Xeon).", "single points in HSE06, DD-PBE0, HISS, with the search for lower states, in our DFT code (181 atoms): 50 s on one H100.", "HSE06 relaxation and single point, in our DFT code (181 atoms): 27 s on one H100.", "single points in r²SCAN, HSE06, DD-PBE0, HISS, with the search for lower states, in our DFT code (180 atoms): 144 s on one H200.", "single points in HSE06, with the search for lower states, in our DFT code (180 atoms): 40 s on one H200."]}